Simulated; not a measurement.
{"formula": "Ba6La2Al4O15", "space_group": "P2/c", "property": "refractive index and optical absorption", "method": {"name": "r²SCAN by independent particles, moved to HSE06's gap, without excitons, local fields, phonons or spin–orbit coupling", "program": "dft", "known_error": "In our tests on 54 crystals with direct gaps over 1.2 eV, it missed the refractive index measured below the gap by 3% on average, while Abbe numbers were about a quarter too high, and absorption near the edge was often only half the measured."}, "notes": ["r²SCAN misplaces the f levels of La, so the transitions from or to them are unreliable.", "The remaining notes are on the crystal's structure and ground state.", "The gap in r²SCAN is typically 20 to 30% too narrow, by our tests."], "values": {"refractive_index_at_long_wavelengths": 1.84, "electronic_permittivity": 3.39, "refractive_index_at_589_nm": 1.87, "refractive_index_at_589_nm_by_polarisation": {"along b": 1.86, "at 30° from a": 1.86, "at 29° from c": 1.88}, "birefringence_at_long_wavelengths": 0.019, "birefringence_at_589_nm": 0.02, "abbe_number": 43, "onset_of_direct_absorption_at_1_per_μm_eV": 6.01, "onset_above_band_gap_eV": 0.33, "onset_of_direct_absorption_at_10_per_μm_eV": 6.39, "direct_absorption_at_589_nm_per_μm": 0, "efficiency_of_an_ideal_solar_cell_0.5_μm_thick_by_direct_absorption_percent": 0.0}, "structure": {"cell": {"a": 8.005, "b": 5.995, "c": 18.671, "beta": 91.23}, "sites": [["Ba", "2e", 0, 0.2168, 0.25], ["Ba", "2f", 0.5, 0.1665, 0.25], ["Ba", "4g", 0.0338, 0.2536, 0.5929], ["Ba", "4g", 0.494, 0.2596, 0.5847], ["La", "4g", 0.246, 0.2472, 0.4104], ["Al", "4g", 0.2192, 0.2806, 0.765], ["Al", "4g", 0.2478, 0.2454, 0.0598], ["O", "2e", 0, 0.7071, 0.25], ["O", "4g", 0.0635, 0.266, 0.1109], ["O", "4g", 0.2354, 0.4717, 0.9976], ["O", "4g", 0.2379, 0.0071, 0.5102], ["O", "4g", 0.2481, 0.0773, 0.834], ["O", "4g", 0.2702, 0.4561, 0.3005], ["O", "4g", 0.303, 0.1833, 0.6859], ["O", "4g", 0.4536, 0.2599, 0.0968]], "relaxed_in": "r²SCAN", "starting_structure": "a guess, made by putting other elements into another crystal's structure, and relaxing or resizing it with learned potentials"}, "ground_state": {"method": "r²SCAN", "program": "dft", "energy_above_hull_meV_per_atom": 0, "magnetic_order": "none"}, "notes_on_the_results": {"notes": ["Every transition is moved up by 0.93 eV, which makes the least direct gap 5.68 eV, as in HSE06. That is also its band gap.", "The transition across r²SCAN's least direct gap, at Γ, is forbidden or nearly so: its Kane energy 2|p|²/m is under 0.01 eV. The first transition at that point whose mean Kane energy is 1 eV or more lies 0.55 eV higher.", "Direct absorption that is under 1 per μm, but can still matter in a thick piece, begins at the least direct gap of 5.68 eV.", "Some polarisation reaches 1 per μm at 5.98 eV, and at 6.09 eV all of them do, a spread of 0.11 eV. The first polarisation lies at 16° from a and the last at 32° from c, 73° apart.", "Up to 13 eV, the mean ε₂, smoothed by 0.1 eV, has a peak of 4.7 at 8.7 eV.", "The onsets share the error of HSE06's gap. In our tests on crystals other than halides to which it gave 4 to 6 eV, HSE06 missed 14 measured band gaps by 0.4 eV on average, nearly always too narrow, and 28 edges of absorption by as much, either way."]}, "run_times": {"this_property": ["HSE06 single point with band energies (54 atoms, 8 k-points, bands at 4 k-points): 42 s on 32 vCPUs (AMD EPYC).", "r²SCAN single point with independent-particle optics (54 atoms, 24 k-points, 12-point k-mesh for the optics, 473 bands, k·p interpolation between the k-points): 87 s on 16 vCPUs (AMD EPYC).", "r²SCAN single point with independent-particle optics (54 atoms, 24 k-points, 1 k-point for the optics, 218 empty bands): 50 s on 16 vCPUs (AMD EPYC).", "Together these used 59 vCPU-minutes."]}}